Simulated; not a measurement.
{"formula": "CsGdW2O8", "space_group": "P-3m1", "property": "effective masses", "method": {"name": "r²SCAN without spin–orbit coupling or phonons, as the bare bands' conductivity masses, averaged over each edge's carriers at 300 K", "program": "The DFT code and BoltzTraP2 26.3.1", "known_error": "We have no test on magnets or on bands as narrow as its holes', whose masses depend strongly on the functional, and whose real carriers often hop as small polarons."}, "notes": ["A carrier's mass is the harmonic mean over directions.", "The distance to the next band is the least at one k-point, among the states within 0.1 eV of the edge.", "A density-of-states mass is that of one band with both spins which would hold as many carriers.", "Spin–orbit coupling on its heavy atoms can change the masses markedly.", "The moments are held in their order, which a real crystal may have lost at 300 K. Another order, even of nearly the same energy, can halve or double a heavy mass.", "The remaining notes are on the crystal's structure and ground state.", "In a wide-gap oxide of Ti, V, Nb, Ta, Mo or W, the gap in r²SCAN is typically 0 to 15% below the measured edge of absorption, by our tests.", "r²SCAN can choose the wrong magnetic order, or give one to a crystal that really has none."], "caution": "The crystal's structure or ground state is in some doubt; see the notes after the results.", "values": {"electron_mass_mₑ": 1.3, "electron_masses_by_direction_mₑ": {"in the ab plane": 0.97, "along c": 5.2}, "electron_density_of_states_mass_mₑ": 1.5, "effective_density_of_conduction_states_at_300_K_per_cm3": 4.5e+19, "conduction_bottom_at": "Γ", "distance_to_the_next_conduction_band_of_its_spin_eV": 0.0, "distance_to_the_conduction_bottom_of_the_other_spin_eV": 0.2, "hole_mass_mₑ": 7.3, "hole_masses_by_direction_mₑ": {"in the ab plane": 8.9, "along c": 5.3}, "hole_density_of_states_mass_mₑ": 15, "effective_density_of_valence_states_at_300_K_per_cm3": 1.4e+21, "valence_top_at": "M", "distance_to_the_next_valence_band_of_its_spin_eV": 0.0, "distance_to_the_valence_top_of_the_other_spin_eV": 0.0}, "structure": {"cell": {"a": 6.072, "c": 8.232}, "sites": [["Cs", "1a", 0, 0, 0], ["Gd", "1b", 0, 0, 0.5], ["W", "2d", "1/3", "2/3", 0.261], ["O", "2d", "1/3", "2/3", 0.0499], ["O", "6i", 0.172, 0.828, 0.3307]], "relaxed_in": "r²SCAN", "starting_structure": "a calculated one from the Open Quantum Materials Database"}, "ground_state": {"method": "r²SCAN", "program": "dft", "energy_above_hull_meV_per_atom": 32, "magnetic_order": "ferromagnetic", "kind_of_order_is_decided_in_this_method": false}, "notes_on_the_results": {"notes": ["Two bands of one spin meet at the conduction bottom, to within 5 meV.", "The remaining notes are on the crystal's structure and ground state.", "The crystal lies 32 meV per atom above another structure of this formula, one from the Materials Project in space group C2/c.", "The magnetic order is undecided, since the lowest states are too close to rank with confidence.", "The gap depends on the order: in r²SCAN and on the same k-points, another state, with opposed spins and no net moment, has a gap that is 0.08 eV wider."]}, "run_times": {"this_property": ["r²SCAN single point with band energies, 5 runs (12 atoms, 144 k-points, spin-polarised): from 14 s (bands at 31 k-points) to 40 s (bands at 320 k-points) on 16 vCPUs, summing to 1.9 min.", "BoltzTraP2, band interpolation and Boltzmann transport (12 atoms, 21 bands, 340 irreducible k-points): 13 s on 4 vCPUs (AMD EPYC).", "Together these used 32 vCPU-minutes."]}}